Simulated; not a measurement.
{"formula": "YFe5", "space_group": "F-43m", "property": "plasma frequency and Fermi velocity", "method": {"name": "r²SCAN", "program": "The DFT code and BoltzTraP2 26.3.1", "known_error": "In our tests on 28 metals, its plasma frequencies missed the measured ones by 13% in the median and were mostly too high, most of all in the magnets Fe and FeSn, at 1.7 and 2.6 times the measured."}, "notes": ["BoltzTraP2 interpolated the bands from 84 irreducible k-points. The sums over the Fermi surface are at 300 K, without spin–orbit coupling. The plasma frequency is Drude's, unscreened. All electrons are taken to have one mean free path λ, which isn't calculated. Correlations that make electrons heavier are left out.", "These are the figures of the magnetic order that is given, and can change much with that order.", "The remaining notes are on the crystal's structure and ground state.", "r²SCAN puts the magnetic metals Cr, Fe and Co too low in energy beside many of their compounds, so one that has been made can seem unstable, most of all where that element is among its competing phases.", "r²SCAN can give a metal moments that are too large, or that the real one lacks, and can choose the wrong order."], "caution": "The crystal's structure or ground state is in some doubt; see the notes after the results.", "values": {"plasma_frequency_eV": 3.3, "rms_fermi_velocity_1e5_m_per_s": 2.11, "resistivity_times_mean_free_path_1e-16_ohm_m2": 14.6, "spin_polarisation_of_current_percent": 40}, "structure": {"cell": {"a": 7.024}, "sites": [["Y", "4a", 0, 0, 0], ["Fe", "4c", 0.25, 0.25, 0.25], ["Fe", "16e", 0.6246, 0.6246, 0.6246]], "relaxed_in": "r²SCAN", "starting_structure": "a calculated one from the Alexandria database"}, "ground_state": {"method": "r²SCAN", "program": "dft", "energy_above_hull_meV_per_atom": 107, "magnetic_order": "ferromagnetic"}, "notes_on_the_results": {"notes": ["The mean plasma frequency is 2.76 eV for the majority spin and 1.81 eV for the minority spin, which add in squares. In these sums the two spins have 0.10 and 1.26 states per eV and atom, with root-mean-square velocities of 6.61 and 1.20 × 10⁵ m/s. With one relaxation time, the current's spin polarisation is 40%, in favour of the majority spin.", "The remaining notes are on the crystal's structure and ground state.", "Another structure of this formula, one from the Materials Project in space group P6/mmm, lies 86 meV per atom below the crystal."]}, "run_times": {"this_property": ["r²SCAN single point with band energies, 2 runs (6 atoms, 1,024 k-points, spin-polarised): 26 s (bands at 45 k-points) and 32 s (bands at 84 k-points) on 4 vCPUs (Intel Xeon).", "r²SCAN single point with band energies (6 atoms, 1,024 k-points, bands at 320 k-points, spin-polarised): 31 s on 16 vCPUs (Intel Xeon).", "BoltzTraP2, band interpolation and Boltzmann transport, 2 runs (6 atoms, 14 bands): 13 s (45 irreducible k-points) and 17 s (84 irreducible k-points) on 4 vCPUs (AMD EPYC).", "Together these used 14 vCPU-minutes."]}}